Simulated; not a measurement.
{"formula": "RuGa2", "space_group": "Fddd", "property": "spin–orbit splittings at the band edges", "method": {"name": "r²SCAN with spin–orbit coupling", "program": "dft", "known_error": "In our tests on 11 semiconductors with no atom heavier than tellurium, r²SCAN's split-off energies were typically 5% under the measured ones (in Carrier and Wei, arXiv:cond-mat/0403409), while its gaps are usually too narrow, and its spin splittings have had only one test against measurement (Sakano et al., arXiv:1205.3005)."}, "notes": ["The bands, and so the gap, were made self-consistent with spin–orbit coupling, with no atom moved.", "The crystal has an inversion, which with time reversal keeps every level twofold, so no band's spins are split.", "Coordinates of k are in the reciprocal axes of the conventional cell.", "The remaining notes are on the crystal's structure and ground state.", "In an intermetallic compound, boride, carbide or silicide of a transition metal, the gap in r²SCAN can be too wide as well as too narrow."], "structure": {"origin_choice": 2, "cell": {"a": 4.727, "b": 8.186, "c": 8.681}, "sites": [["Ru", "8a", 0.125, 0.125, 0.125], ["Ga", "16f", 0.125, 0.4554, 0.125]], "relaxed_in": "r²SCAN", "starting_structure": "a calculated one from the Materials Project"}, "values": {"r²SCAN_gap_without_the_coupling_eV": 0.27, "r²SCAN_gap_with_the_coupling_eV": 0.26, "valence_top_at": "Γ", "conduction_bottom_at": "near k = (0.65, 0, 0)", "valence_spin_splitting_meV": 0, "valence_spin_splitting_coefficient_α_eV_Å": 0, "conduction_spin_splitting_meV": 0, "conduction_spin_splitting_coefficient_α_eV_Å": 0}, "measured": ["The measured band gap is 0.36 eV, above 500 K, from the activation of resistivity, on a polycrystal, taken here to be of the form with space group Fddd (Takagiwa et al., Materials Transactions, 2010).", "A measured gap includes the effects of vibrations and of spin–orbit coupling, which usually narrow it, and an optical one is lower again by the exciton's binding. Where the gap is indirect, a value that isn't said to be direct or indirect may be the lowest direct gap.", "Measured: optical gap 0.85 eV (300 K, direct)."], "ground_state": {"method": "r²SCAN", "program": "dft", "energy_above_hull_meV_per_atom": 0, "magnetic_order": "none"}, "notes_on_the_results": {"notes": ["Without the coupling, neither edge is a threefold level that lies clear of the other bands, so no split-off energy is given."]}, "run_times": {"this_property": ["r²SCAN+SOC single point with band energies (6 atoms, 180 k-points, with a search for the band edges): 31 s on 16 vCPUs (AMD EPYC)."]}}